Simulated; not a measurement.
{"series": "CH3OH* + F* → CH3O* + HF*, on the clean faces of conductors", "what_changes": "the face", "about": "These values are gathered from the members' own records, and the series may have further members that aren't given here. A pair of members is compared in the methods that have both. The methods disagree on it if two put it in opposite orders, each by more than any stated margin, and it's otherwise too close to tell if one is within that margin. Signs are counted likewise. A percentage is null where the mean size is within the margin. Agreement between methods doesn't show that they're right.", "quantities": [{"quantity": "the reaction's energy, in eV", "methods_and_checks": ["Plane-wave PAW DFT. rev-vdW-DF2 made the structures and vibrations, from starts that learned potentials proposed, and r²SCAN+rVV10, optB88-vdW and RPBE are single points on those structures. optB88-vdW is close kin to rev-vdW-DF2, so their agreement shows little, and RPBE has no dispersion, so it binds large fragments too weakly. A star marks what is adsorbed. Each fragment is alone in its cell on a clean face, where a film that grows is crowded and rough. Energies are electronic, with no zero-point energy unless they say so. Against 9 binding energies of H, O and small molecules on Ru, Rh and Ir, derived from measurements, the mean absolute error was 0.33 eV (29% of the mean size) in rev-vdW-DF2, 0.49 (43%) in r²SCAN+rVV10, 0.33 (29%) in optB88-vdW and 0.29 (25%) in RPBE. In rev-vdW-DF2, all of them were too strong. RPBE's error is mostly that of NH₃ and two alkanes, which it binds too weakly or not at all. In rev-vdW-DF2, 7 differences between them of over 0.2 eV (0.61 on average) were 25% off, and 100% had the right sign. So rev-vdW-DF2 missed our pass mark (0.2 eV and 25%, with differences under 50% off and 85% right in sign). Trends between faces are barely tested. No measured case had a halogen, a precursor or a large ligand, or was on Mo or a compound."], "members": [{"member": "Ir(100)", "rev-vdW-DF2": -0.01, "r²SCAN+rVV10": 0.11, "optB88-vdW": 0.02, "RPBE": -0.11}, {"member": "Ir(111)", "rev-vdW-DF2": 0.24, "r²SCAN+rVV10": 0.33, "optB88-vdW": 0.28, "RPBE": 0.21}, {"member": "Ir(211)", "rev-vdW-DF2": 0.08, "r²SCAN+rVV10": 0.17, "optB88-vdW": 0.09, "RPBE": 0.04}, {"member": "Mo(110)", "rev-vdW-DF2": 0.11, "r²SCAN+rVV10": 0.18, "optB88-vdW": 0.15, "RPBE": 0.17}, {"member": "Mo(111)", "rev-vdW-DF2": 0.4, "r²SCAN+rVV10": 0.34, "optB88-vdW": 0.44, "RPBE": 0.62}, {"member": "Mo(321)", "rev-vdW-DF2": 0.4, "r²SCAN+rVV10": 0.5, "optB88-vdW": 0.42, "RPBE": 0.39}, {"member": "Pt(111)", "rev-vdW-DF2": 0.01, "r²SCAN+rVV10": -0.02, "optB88-vdW": 0.06, "RPBE": 0.11}, {"member": "Rh(111)", "rev-vdW-DF2": 0.02, "r²SCAN+rVV10": 0.17, "optB88-vdW": 0.05, "RPBE": -0.09}, {"member": "Ru(0001)", "rev-vdW-DF2": 0.1, "r²SCAN+rVV10": 0.18, "optB88-vdW": 0.14, "RPBE": 0.11}, {"member": "W(110)", "rev-vdW-DF2": 0.14, "r²SCAN+rVV10": 0.14, "optB88-vdW": 0.18, "RPBE": 0.23}], "agreement": {"margin": 0.05, "all methods but RPBE": {"on_each_member's_sign": {"agree": 7, "disagree": 0, "too_close_to_tell": 3}, "on_each_pair's_order": {"agree": 28, "disagree": 0, "too_close_to_tell": 17}}, "all methods": {"on_each_member's_sign": {"agree": 6, "disagree": 2, "too_close_to_tell": 2}, "on_each_pair's_order": {"agree": 25, "disagree": 4, "too_close_to_tell": 16}}, "r²SCAN+rVV10 against rev-vdW-DF2": {"on_each_member's_sign": {"agree": 7, "disagree": 0, "too_close_to_tell": 3}, "on_each_pair's_order": {"agree": 29, "disagree": 0, "too_close_to_tell": 16}, "mean_difference": 0.061, "mean_absolute_difference_as_percent_of_the_mean_size": 52.3, "mean_absolute_difference_in_changes_between_members_as_percent_of_their_mean_size": 45.5}, "optB88-vdW against rev-vdW-DF2": {"on_each_member's_sign": {"agree": 7, "disagree": 0, "too_close_to_tell": 3}, "on_each_pair's_order": {"agree": 34, "disagree": 0, "too_close_to_tell": 11}, "mean_difference": 0.034, "mean_absolute_difference_as_percent_of_the_mean_size": 22.5, "mean_absolute_difference_in_changes_between_members_as_percent_of_their_mean_size": 7.5}, "RPBE against rev-vdW-DF2": {"on_each_member's_sign": {"agree": 6, "disagree": 0, "too_close_to_tell": 4}, "on_each_pair's_order": {"agree": 32, "disagree": 1, "too_close_to_tell": 12}, "mean_difference": 0.019, "mean_absolute_difference_as_percent_of_the_mean_size": 51.0, "mean_absolute_difference_in_changes_between_members_as_percent_of_their_mean_size": 68.9}}}, {"quantity": "the barrier, as the rise from the reactants to the highest of them, the top and the products, in eV", "methods_and_checks": ["Plane-wave PAW DFT. rev-vdW-DF2 made the structures and vibrations, from starts that learned potentials proposed, and r²SCAN+rVV10, optB88-vdW and RPBE are single points on those structures. optB88-vdW is close kin to rev-vdW-DF2, so their agreement shows little, and RPBE has no dispersion, so it binds large fragments too weakly. A star marks what is adsorbed. Each fragment is alone in its cell on a clean face, where a film that grows is crowded and rough. Energies are electronic, with no zero-point energy unless they say so. Against 15 barriers of small molecules on Ru, Rh, Ir and NiAl, derived from measurements (three are those of functionals that match molecular beams, one of them RPBE), the mean absolute error was 0.41 eV (46% of the mean size) in rev-vdW-DF2, 0.50 (55%) in r²SCAN+rVV10, 0.35 (39%) in optB88-vdW and 0.16 (18%) in RPBE. On average rev-vdW-DF2 put the 7 from the gas 0.56 eV (77%) too low, the 5 splittings on the surface 0.29 eV (31%) too low and the 3 recombinations 0.28 eV (22%) too high. In rev-vdW-DF2, 29 differences between them of over 0.2 eV (0.87 on average) were 58% off, and 86% had the right sign. So rev-vdW-DF2 missed our pass mark (0.2 eV and 25%, with differences under 50% off and 85% right in sign). RPBE met it. Trends between faces are barely tested. No measured case had a halogen, a precursor or a large ligand, or was on Mo or a silicide."], "members": [{"member": "Ir(100)", "note": "The minimum just before the top, with the reactants side by side, lies 0.28 eV below them apart, so the barrier from there is that much higher.", "rev-vdW-DF2": 0.0, "r²SCAN+rVV10": 0.11, "optB88-vdW": 0.02, "RPBE": 0.0}, {"member": "Ir(111)", "note": "The minimum just before the top, with the reactants side by side, lies 0.52 eV below them apart, so the barrier from there is that much higher.", "rev-vdW-DF2": 0.24, "r²SCAN+rVV10": 0.33, "optB88-vdW": 0.28, "RPBE": 0.21}, {"member": "Ir(211)", "note": "The saddle's mode hardly changes the reacting O–H or H–F distance, so it's mainly another motion, such as a turn, a slide or an approach to the slab.", "rev-vdW-DF2": 0.23, "r²SCAN+rVV10": 0.29, "optB88-vdW": 0.23, "RPBE": 0.23}, {"member": "Mo(110)", "note": "The minimum just before the top, with the reactants side by side, lies 0.15 eV below them apart, so the barrier from there is that much higher.", "rev-vdW-DF2": 0.43, "r²SCAN+rVV10": 0.49, "optB88-vdW": 0.45, "RPBE": 0.52}, {"member": "Mo(111)", "note": "The minimum just before the top, with the reactants side by side, lies 0.26 eV below them apart, so the barrier from there is that much higher.", "rev-vdW-DF2": 0.4, "r²SCAN+rVV10": 0.34, "optB88-vdW": 0.44, "RPBE": 0.69}, {"member": "Mo(321)", "rev-vdW-DF2": 0.75, "r²SCAN+rVV10": 0.82, "optB88-vdW": 0.75, "RPBE": 0.78}, {"member": "Pt(111)", "note": "The minimum just before the top, with the reactants side by side, lies 0.60 eV below them apart, so the barrier from there is that much higher.", "rev-vdW-DF2": 0.01, "r²SCAN+rVV10": 0.05, "optB88-vdW": 0.06, "RPBE": 0.11}, {"member": "Rh(111)", "note": "The minimum just before the top, with the reactants side by side, lies 0.27 eV below them apart, so the barrier from there is that much higher.", "rev-vdW-DF2": 0.09, "r²SCAN+rVV10": 0.19, "optB88-vdW": 0.11, "RPBE": 0.07}, {"member": "Ru(0001)", "note": "The minimum just before the top, with the reactants side by side, lies 0.29 eV below them apart, so the barrier from there is that much higher.", "rev-vdW-DF2": 0.19, "r²SCAN+rVV10": 0.25, "optB88-vdW": 0.22, "RPBE": 0.23}, {"member": "W(110)", "note": "The minimum just before the top, with the reactants side by side, lies 0.22 eV below them apart, so the barrier from there is that much higher.", "rev-vdW-DF2": 0.43, "r²SCAN+rVV10": 0.47, "optB88-vdW": 0.46, "RPBE": 0.51}], "agreement": {"margin": 0.05, "all methods but RPBE": {"on_each_member's_sign": {"agree": 8, "disagree": 0, "too_close_to_tell": 2}, "on_each_pair's_order": {"agree": 35, "disagree": 0, "too_close_to_tell": 10}}, "all methods": {"on_each_member's_sign": {"agree": 8, "disagree": 0, "too_close_to_tell": 2}, "on_each_pair's_order": {"agree": 35, "disagree": 3, "too_close_to_tell": 7}}, "r²SCAN+rVV10 against rev-vdW-DF2": {"on_each_member's_sign": {"agree": 8, "disagree": 0, "too_close_to_tell": 2}, "on_each_pair's_order": {"agree": 36, "disagree": 0, "too_close_to_tell": 9}, "mean_difference": 0.057, "mean_absolute_difference_as_percent_of_the_mean_size": 24.9, "mean_absolute_difference_in_changes_between_members_as_percent_of_their_mean_size": 18.5}, "optB88-vdW against rev-vdW-DF2": {"on_each_member's_sign": {"agree": 8, "disagree": 0, "too_close_to_tell": 2}, "on_each_pair's_order": {"agree": 37, "disagree": 0, "too_close_to_tell": 8}, "mean_difference": 0.025, "mean_absolute_difference_as_percent_of_the_mean_size": 9.0, "mean_absolute_difference_in_changes_between_members_as_percent_of_their_mean_size": 7.2}, "RPBE against rev-vdW-DF2": {"on_each_member's_sign": {"agree": 8, "disagree": 0, "too_close_to_tell": 2}, "on_each_pair's_order": {"agree": 37, "disagree": 0, "too_close_to_tell": 8}, "mean_difference": 0.058, "mean_absolute_difference_as_percent_of_the_mean_size": 24.5, "mean_absolute_difference_in_changes_between_members_as_percent_of_their_mean_size": 36.7}}}]}